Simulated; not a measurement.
{"material": "amorphous SiO₂/largely crystalline HfO₂ with an oxide layer of 50% Lu and 50% Yb", "family": "dipole layers between amorphous silica and largely crystalline hafnia", "design": {"dopant": "Lu", "codopant": "Yb", "share": 50}, "added_cations_1e14_per_cm2": {"Lu": 3.63, "Yb": 3.63}, "method": "Learned potentials made this structure. NEP89 quenched the two films, and PET-MAD relaxed them, and then, with every mass set to 25 u, melted the middle of the stack at 5000 K, held it at 3200 K for 4.5 ps, cooled it to 1400 K in 9 ps and then to 100 K, and relaxed it. r²SCAN in VASP at 420 eV (PAW, Γ point, dipole correction) then relaxed it for up to 12 steps, towards 0.12 eV/Å. Atoms tagged 0 stayed where the potentials put them, and those tagged 2 moved as one body. A threshold shift is the vacuum step of a blank, which is the same stack with a layer of HfO₂, less this stack's. The learned potential is poor for open 4f shells, so it melted Lu in place of Yb, and only the DFT relaxation tells the two apart. There Yb is trivalent, with its 4f electrons held in the core, so their levels are left out of the gap. Our DFT code has no PAW file of Eu, Gd or Yb with 4f in the core, so VASP calculated these cells. The undoped ones are our DFT code's.", "check_against_measurements": "This method missed its check: for six elements, differences between mean shifts were 0.32 V off, where 0.25 was allowed and predicting no change gives 0.44. That supports a large change's direction, and not its size. The other quantities are unchecked. No measured shift was compared for Lu. No measured shift was compared for Yb.", "limits": "There is no silicon channel, gate metal or fixed charge, and the layer was put at the interface by hand. The potentials have no explicit long-range electrostatics. PET-MAD's energies favour large dipoles more than r²SCAN's do, so it probably exaggerates differences between layers. The slab's free faces can set its gap. The melt's height is fixed by an assumed volume for each oxide, which the added thickness mostly repeats.", "note": "This is one small glass. Its step scatters from glass to glass by 0.6 to 1.2 V, depending on the layer, so only the mean of many is a prediction. A state's shares are of its weight inside VASP's PAW spheres, and another division would give other shares.", "zero_of_the_shifts": "The blank only adds HfO₂ to HfO₂, which should shift nothing, yet its vacuum step lies 0.26 ± 0.05 V from that of the stack with no layer, for an unknown cause. So the zero of these shifts is unsure by about that much, and those from the blank were mostly more negative than the measured ones.", "threshold_shift_of_all_cells_V": {"mean": -0.288, "standard_error": 0.083, "cells": 128, "mean_from_the_stack_with_no_layer": -0.023}, "r2SCAN": {"vacuum_step_hafnia_less_silica_eV": -2.785, "slab_gap_eV": 3.634, "highest_filled_state_shares": {"Si": 0.0, "O": 0.94, "Hf": 0.0, "Yb": 0.05, "Lu": 0.01}, "lowest_empty_state_shares": {"Si": 0.0, "O": 0.14, "Hf": 0.86, "Yb": 0.0, "Lu": 0.0}, "threshold_shift_V": 1.389, "largest_force_left_eV_per_angstrom": 0.512, "dopants": {"Lu": {"effective_coordination_number": 4.45, "oxygen_bond_angstrom": 2.134, "share_of_its_oxygens_on_Si": 0.5, "share_of_its_oxygens_on_Hf": 0.36}, "Yb": {"effective_coordination_number": 4.26, "oxygen_bond_angstrom": 2.14, "share_of_its_oxygens_on_Si": 0.78, "share_of_its_oxygens_on_Hf": 0.17}}, "Si_O_Si_bridges": 39, "oxygens_on_one_Si": 18, "O_O_bonds": 0}, "structure_from_the_learned_potentials": {"cell_angstrom": [10.5, 10.5, 29.0], "elements": "Si O O Si O O O O O O O O O O Si O O O O Si O Si O Si O O O Si O O Si O Si Si O O O O O Si O O Si Si Si Si Si O O O O O O Si Si O O O Si Si Si Si O O O O O O Si Si O O O O Hf O O Hf Hf O O Hf O O O O O Hf Hf O O Hf Hf O O Hf O O O O O Hf O O O Hf Hf Hf O O Hf O O O Hf O O O O O O O O Hf O Hf Hf Hf Hf O O O O O O O O Hf Hf Hf Hf O O O Yb Lu O O O Lu O O O O O O Yb O O O Lu Yb Lu Yb", "tags": "10011111001101001000000010101101100110010001010000011001001111001111100122122122222111111222112121112121222112121222112211221121211122121222111111111111111111111111", "positions_angstrom": [[5.337, 5.134, 9.929], [6.033, 1.217, 6.321], [3.886, 8.082, 8.637], [8.934, 7.59, 14.937], [3.715, 2.356, 12.614], [1.211, 7.225, 12.175], [10.273, 0.631, 9.798], [6.712, 4.427, 10.455], [4.447, 2.524, 8.047], [1.002, 2.716, 5.284], [0.018, 4.441, 13.959], [7.857, 10.154, 12.574], [8.086, 0.843, 8.007], [1.445, 8.043, 9.758], [3.244, 1.565, 8.577], [6.092, 9.52, 7.853], [1.756, 3.709, 11.63], [9.304, 9.105, 8.056], [6.905, 5.936, 6.049], [1.547, 9.244, 5.888], [5.449, 5.414, 8.3], [9.769, 4.477, 8.517], [0.288, 3.91, 7.416], [2.596, 6.413, 6.011], [7.687, 2.196, 11.657], [10.462, 9.365, 5.609], [7.923, 9.964, 10.046], [6.982, 0.121, 7.023], [7.837, 4.136, 14.657], [4.139, 4.221, 10.534], [2.14, 1.703, 5.899], [8.961, 6.429, 13.758], [8.908, 4.813, 13.728], [4.805, 9.402, 8.824], [7.857, 9.764, 5.955], [8.932, 3.417, 9.539], [5.169, 6.573, 10.643], [8.753, 5.523, 7.826], [1.642, 5.239, 5.413], [3.381, 3.803, 11.954], [5.622, 3.816, 6.148], [9.032, 7.354, 5.992], [8.516, 5.862, 6.262], [7.51, 1.194, 12.953], [4.952, 2.414, 6.497], [8.208, 9.128, 11.358], [9.152, 8.893, 6.42], [4.192, 6.049, 5.991], [2.104, 0.169, 5.347], [2.278, 7.878, 5.306], [9.487, 4.816, 5.401], [2.74, 1.744, 10.055], [1.455, 9.781, 11.931], [5.515, 5.344, 6.664], [2.284, 7.912, 8.388], [5.213, 9.223, 10.412], [2.138, 6.531, 7.566], [2.01, 1.713, 7.535], [9.053, 10.461, 8.99], [0.827, 8.473, 11.167], [0.805, 3.125, 14.631], [8.008, 3.593, 10.874], [3.814, 0.082, 8.415], [1.738, 9.137, 7.491], [0.098, 5.303, 9.629], [6.137, 1.436, 13.814], [8.865, 4.478, 12.051], [5.051, 8.078, 12.884], [5.605, 7.939, 11.362], [0.465, 4.179, 5.826], [3.65, 2.209, 5.549], [7.23, 7.864, 11.487], [7.288, 10.106, 23.65], [2.04, 3.095, 23.667], [7.003, 8.428, 19.536], [2.04, 10.1, 23.655], [4.483, 6.592, 23.716], [2.138, 8.249, 19.492], [5.912, 3.096, 22.176], [9.727, 3.099, 23.713], [7.287, 3.103, 23.643], [0.667, 10.101, 22.183], [9.729, 6.602, 23.707], [9.4, 6.881, 16.327], [9.066, 4.499, 18.51], [8.46, 6.906, 19.248], [3.434, 6.628, 19.897], [5.126, 3.192, 17.959], [7.435, 5.025, 19.563], [2.04, 6.602, 23.666], [4.484, 3.09, 23.711], [0.669, 3.102, 22.192], [2.237, 5.002, 19.537], [9.28, 0.074, 16.703], [10.053, 4.85, 21.898], [5.447, 8.104, 14.838], [2.076, 8.348, 21.703], [8.415, 9.866, 19.336], [6.061, 10.195, 20.086], [3.656, 4.983, 13.056], [7.324, 8.35, 21.698], [10.071, 6.491, 18.131], [10.051, 8.352, 21.892], [0.834, 6.524, 19.972], [2.079, 4.853, 21.71], [8.582, 8.351, 23.28], [3.332, 1.343, 23.288], [7.339, 1.243, 19.506], [2.968, 7.526, 17.698], [7.326, 4.858, 21.694], [2.348, 1.155, 19.588], [4.483, 10.093, 23.714], [9.246, 1.785, 19.03], [9.729, 10.101, 23.706], [8.579, 1.35, 23.277], [7.323, 1.351, 21.692], [3.929, 2.166, 19.114], [6.063, 6.571, 20.049], [10.052, 1.354, 21.893], [4.796, 1.344, 21.892], [3.092, 9.931, 18.772], [3.653, 4.684, 18.092], [4.801, 4.847, 21.901], [3.332, 8.342, 23.289], [6.442, 3.14, 19.965], [4.747, 6.558, 18.151], [8.579, 4.85, 23.28], [10.104, 10.309, 18.405], [5.914, 10.096, 22.181], [1.206, 3.138, 19.88], [6.734, 1.861, 17.678], [2.31, 3.481, 15.089], [2.076, 1.355, 21.704], [4.8, 8.344, 21.898], [5.836, 8.231, 17.978], [7.289, 6.602, 23.659], [4.982, 2.873, 15.95], [0.67, 6.601, 22.189], [5.918, 6.597, 22.186], [3.335, 4.844, 23.294], [0.01, 3.074, 18.053], [3.018, 7.584, 14.944], [0.466, 8.41, 18.176], [6.218, 4.949, 18.006], [1.175, 1.418, 11.266], [10.237, 0.401, 14.949], [1.115, 1.264, 18.005], [0.932, 10.084, 20.128], [4.738, 9.871, 15.414], [3.102, 9.346, 16.628], [0.973, 4.948, 17.892], [10.073, 8.704, 14.498], [8.573, 1.493, 14.144], [10.427, 2.722, 15.996], [5.043, 6.449, 15.991], [0.752, 1.886, 13.572], [7.157, 2.368, 15.545], [7.425, 8.168, 14.982], [1.9, 10.312, 15.161], [9.713, 8.544, 11.269], [4.016, 1.594, 14.482], [3.398, 5.407, 15.039], [1.631, 8.593, 13.839], [0.474, 5.306, 11.589]]}, "structure_after_r2SCAN": {"cell_angstrom": [10.5, 10.5, 29.0], "elements": "Si O O Si O O O O O O O O O O Si O O O O Si O Si O Si O O O Si O O Si O Si Si O O O O O Si O O Si Si Si Si Si O O O O O O Si Si O O O Si Si Si Si O O O O O O Si Si O O O O Hf O O Hf Hf O O Hf O O O O O Hf Hf O O Hf Hf O O Hf O O O O O Hf O O O Hf Hf Hf O O Hf O O O Hf O O O O O O O O Hf O Hf Hf Hf Hf O O O O O O O O Hf Hf Hf Hf O O O Yb Lu O O O Lu O O O O O O Yb O O O Lu Yb Lu Yb", "tags": "10011111001101001000000010101101100110010001010000011001001111001111100122122122222111111222112121112121222112121222112211221121211122121222111111111111111111111111", "positions_angstrom": [[5.328, 5.139, 9.904], [6.033, 1.217, 6.321], [3.886, 8.082, 8.637], [9.089, 7.526, 14.617], [3.852, 2.408, 12.56], [1.271, 7.228, 12.071], [10.217, 0.617, 9.802], [6.702, 4.429, 10.425], [4.447, 2.524, 8.047], [1.002, 2.716, 5.284], [0.015, 4.388, 13.809], [8.104, 10.106, 12.52], [8.086, 0.843, 8.007], [1.417, 8.022, 9.709], [3.244, 1.565, 8.577], [6.092, 9.52, 7.853], [1.773, 3.673, 11.58], [9.304, 9.105, 8.056], [6.905, 5.936, 6.049], [1.547, 9.244, 5.888], [5.449, 5.414, 8.3], [9.769, 4.477, 8.517], [0.288, 3.91, 7.416], [2.596, 6.413, 6.011], [7.6, 2.079, 11.413], [10.462, 9.365, 5.609], [7.88, 9.9, 10.01], [6.982, 0.121, 7.023], [7.8, 4.201, 14.538], [4.126, 4.22, 10.471], [2.14, 1.703, 5.899], [9.03, 6.366, 13.443], [8.903, 4.745, 13.558], [4.805, 9.402, 8.824], [7.857, 9.764, 5.955], [8.904, 3.37, 9.424], [5.139, 6.566, 10.643], [8.753, 5.523, 7.826], [1.642, 5.239, 5.413], [3.393, 3.814, 11.892], [5.622, 3.816, 6.148], [9.032, 7.354, 5.992], [8.516, 5.862, 6.262], [7.585, 1.139, 12.74], [4.952, 2.414, 6.497], [8.219, 9.035, 11.287], [9.152, 8.893, 6.42], [4.192, 6.049, 5.991], [2.104, 0.169, 5.347], [2.278, 7.878, 5.306], [9.487, 4.816, 5.401], [2.753, 1.71, 10.062], [1.342, 9.803, 11.817], [5.515, 5.344, 6.664], [2.284, 7.912, 8.388], [5.192, 9.239, 10.427], [2.138, 6.531, 7.566], [2.01, 1.713, 7.535], [9.019, 10.441, 8.978], [0.774, 8.452, 11.083], [0.839, 3.088, 14.452], [7.973, 3.521, 10.74], [3.814, 0.082, 8.415], [1.738, 9.137, 7.491], [0.078, 5.266, 9.658], [6.233, 1.273, 13.647], [8.859, 4.303, 11.94], [5.004, 8.104, 12.87], [5.57, 7.933, 11.345], [0.465, 4.179, 5.826], [3.65, 2.209, 5.549], [7.187, 7.839, 11.514], [7.507, 10.065, 23.226], [2.259, 3.054, 23.243], [7.241, 8.385, 19.105], [2.259, 10.058, 23.231], [4.702, 6.551, 23.292], [2.345, 8.197, 19.148], [6.132, 3.054, 21.752], [9.946, 3.058, 23.289], [7.506, 3.061, 23.219], [0.886, 10.059, 21.759], [9.948, 6.561, 23.283], [9.565, 6.8, 15.997], [9.289, 4.479, 18.194], [8.672, 6.864, 18.871], [3.635, 6.527, 19.575], [5.296, 3.164, 17.65], [7.641, 4.998, 19.17], [2.259, 6.561, 23.242], [4.703, 3.049, 23.287], [0.888, 3.06, 21.768], [2.444, 4.944, 19.129], [9.446, 0.013, 16.27], [10.272, 4.808, 21.474], [5.625, 8.088, 14.766], [2.295, 8.306, 21.279], [8.621, 9.821, 18.87], [6.284, 10.127, 19.682], [3.595, 5.027, 12.974], [7.543, 8.308, 21.274], [10.286, 6.452, 17.766], [10.27, 8.31, 21.468], [1.046, 6.492, 19.577], [2.298, 4.811, 21.286], [8.801, 8.309, 22.856], [3.551, 1.301, 22.864], [7.556, 1.173, 19.131], [3.244, 7.521, 17.456], [7.545, 4.816, 21.27], [2.518, 1.122, 19.194], [4.702, 10.051, 23.29], [9.434, 1.716, 18.625], [9.948, 10.059, 23.282], [8.798, 1.309, 22.853], [7.542, 1.309, 21.268], [4.02, 2.299, 18.848], [6.274, 6.547, 19.646], [10.271, 1.312, 21.469], [5.015, 1.302, 21.468], [3.289, 9.914, 18.472], [3.847, 4.699, 17.64], [5.02, 4.805, 21.477], [3.551, 8.301, 22.865], [6.644, 3.098, 19.588], [4.974, 6.511, 17.841], [8.798, 4.808, 22.856], [10.309, 10.275, 17.943], [6.133, 10.055, 21.757], [1.357, 3.113, 19.522], [6.863, 1.786, 17.374], [2.312, 3.455, 14.976], [2.295, 1.314, 21.28], [5.019, 8.302, 21.474], [6.12, 8.137, 17.527], [7.508, 6.56, 23.235], [5.11, 2.773, 15.701], [0.889, 6.559, 21.765], [6.138, 6.555, 21.762], [3.554, 4.802, 22.87], [0.174, 3.046, 17.718], [3.007, 7.522, 14.917], [0.724, 8.384, 17.746], [6.414, 4.88, 17.651], [1.116, 1.463, 11.176], [10.277, 0.254, 14.451], [1.309, 1.234, 17.606], [1.091, 10.053, 19.722], [4.79, 9.829, 15.274], [3.088, 9.302, 16.344], [1.175, 4.925, 17.508], [10.247, 8.596, 14.172], [8.684, 1.616, 13.839], [10.391, 2.705, 15.761], [5.19, 6.377, 15.716], [0.819, 1.852, 13.395], [7.297, 2.342, 15.288], [7.595, 8.152, 14.735], [1.957, 10.281, 14.846], [9.674, 8.373, 11.137], [4.162, 1.482, 14.305], [3.411, 5.362, 14.964], [1.872, 8.54, 13.602], [0.51, 5.284, 11.598]]}, "run_times": ["melt and quench of 2 cells with the learned potential PET-MAD, 64 runs (164 atoms): 2,031 to 5,452 s each on 4 vCPUs (AMD EPYC, Intel Xeon).", "r²SCAN relaxation in VASP, 128 runs (164 atoms): 2,058 to 8,592 s each on 16 vCPUs (AMD EPYC, Intel Xeon).", "HSE06 single point in VASP, 4 runs (164 atoms): 1,301 to 2,022 s each on 16 vCPUs (AMD EPYC, Intel Xeon)."]}